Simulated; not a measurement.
{"formula": "Pb2NiTeO6", "space_group": "Fm-3m", "property": "orbital make-up of the electronic states", "method": {"name": "r²SCAN+U (U = 2.4 eV on Ni), with Löwdin's projections of the states", "program": "our DFT code", "known_error": "In our tests on eleven compounds of Cr to Ni, VASP's U, which acts on other orbitals than our DFT code's, gave the d states 1 to 9 points more of the valence edge, in one made the lowest empty state another band's, and moved the d states' centre up by up to 0.4 eV and the anion's p down by up to 0.6 in the five where those were compared, while another choice of orbitals often changes a share by 10 to 60% of itself."}, "notes": ["Our DFT code projects the states on free atoms' orbitals, made orthogonal by Löwdin's method, and our own script averages over energy, so counts and shares are approximate.", "A shell's centre is the mean energy of the middle 80% of its filled states, over all its element's atoms, and its marks are the means around their 10% and 90% points. Its count includes its share of the bonds, so a formally empty shell has one too.", "What a shell has below the lowest energy that is counted, as in the 2s bands of N, O and F, is left out, so its count can be short.", "Energies are from the valence-band top, and states are counted down to −12 eV, or −17 for Pb 6s and Te 5s. A shell may have gaps between its marks, so its centre is a mean and needn't be a level. Weight in a distant band can pull a mark far out, and the centre too.", "The U lowers the filled states of the shell that it acts on and raises the empty ones, so these figures depend on its size.", "The shares of the highest filled and the lowest empty state are means over any states that are degenerate with them. Those within 0.3 eV can differ, since a flatter band nearby can outweigh that state.", "The rest of the states lies in shells that aren't named, such as most elements' outer s, or in no orbital, as between the atoms. Most metals' empty p shells aren't projected on, so their neighbours' counts and shares take in part of that weight.", "These states are calculated without spin–orbit coupling, which would split Pb 6p and Te 5p.", "The remaining notes are on the crystal's structure and ground state.", "In our tests on oxides of divalent Mn or Ni, the gap in r²SCAN with a U was mostly too narrow, by up to 1.8 eV.", "r²SCAN+U can choose the wrong magnetic order, or give one to a crystal that really has none."], "values": {"filled_shells": {"Pb 6s": {"electrons_per_atom": 1.9, "centre_eV": -5.36, "lower_mark_eV": -7.0, "upper_mark_eV": -0.5}, "Pb 6p": {"electrons_per_atom": 0.9, "centre_eV": -2.94, "lower_mark_eV": -5.2, "upper_mark_eV": -1.0}, "Ni 3d": {"electrons_per_atom": 8.2, "centre_eV": -2.65, "lower_mark_eV": -5.1, "upper_mark_eV": -0.7}, "Te 5s": {"electrons_per_atom": 0.7, "centre_eV": -9.49, "lower_mark_eV": -9.9, "upper_mark_eV": -7.4}, "Te 5p": {"electrons_per_atom": 1.2, "centre_eV": -5.6, "lower_mark_eV": -6.6, "upper_mark_eV": -3.2}, "O 2p": {"electrons_per_atom": 5.1, "centre_eV": -2.26, "lower_mark_eV": -6.1, "upper_mark_eV": -0.4}}, "shares_within_0.3_eV_of_the_valence_band_top_percent": {"O 2p": 80, "Ni 3d": 9, "Pb 6s": 9, "Pb 6p": 1, "the rest": 1}, "shares_within_0.3_eV_of_the_conduction_band_bottom_percent": {"Te 5s": 33, "O 2p": 28, "Pb 6s": 2, "Ni 3d": 1, "the rest": 36}, "shares_of_the_highest_filled_state_percent": {"O 2p": 71, "Pb 6s": 27, "Te 5p": 1, "the rest": 1}, "shares_of_the_lowest_empty_state_percent": {"Te 5s": 34, "O 2p": 25, "Pb 6s": 2, "the rest": 39}}, "structure": {"cell": {"a": 7.974}, "sites": [["Pb", "8c", 0.25, 0.25, 0.25], ["Ni", "4a", 0, 0, 0], ["Te", "4b", 0.5, 0.5, 0.5], ["O", "24e", 0.2589, 0, 0]], "relaxed_in": "r²SCAN+U (U = 2.4 eV on Ni)", "starting_structure": "a calculated one from the Open Quantum Materials Database"}, "ground_state": {"method": "r²SCAN+U", "program": "our DFT code", "energy_above_hull_meV_per_atom": 53, "magnetic_order": "antiferromagnetic"}, "run_times": {"this_property": ["Our DFT code, r²SCAN+U single point with density of states (20 atoms, 100 k-points, 700-point k-mesh for the density of states, spin-polarised): 53 s on 16 vCPUs (Intel Xeon)."]}}